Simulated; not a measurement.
{"property": "hyperfine couplings of a paramagnetic defect, as ESR and ENDOR would see them", "host": "quartz-type GeO₂", "formula": "GeO2", "defect": "Y on a site of Ge next to an interstitial H", "symbol": "Y_Ge–H_i", "charge": 1, "spin_S": "1/2", "method": "Every coupling is calculated by DFT, and not measured, in the plane-wave PAW program VASP 6.6.1 (a patched build), with the tensors as in Szász, Hornos, Marsman and Gali (Phys. Rev. B 88, 075202). Each is under its method's name: the screened hybrid HSE06; DD-PBE0, an unscreened hybrid with a share of 1/ε∞ = 0.339 of exact exchange (with ε∞ from r²SCAN in our DFT code); the meta-GGA r²SCAN; or the GGA PBEsol. With less exact exchange a trapped carrier tends to spread further. The cell has 126 sites, on r²SCAN's lattice from our DFT code, with the Γ point alone, a cutoff of 400 eV and the PAW files Ge_d_GW, H, O and Y_sv. The starting structure and the spin came from an earlier search over sites, shapes and spins, in r²SCAN and HSE06 in our DFT code. HSE06 relaxed it at that spin, aiming at forces under 0.05 eV/Å. Each method was then made self-consistent at that one structure and spin, from HSE06's orbitals. The contact term includes VASP's perturbative term for the core's polarisation at O, which VASP finds with a GGA's potential in every method. It leaves out the frozen core's polarisation at Ge and Y. The calculation is scalar-relativistic, with no spin–orbit coupling, and so has no g shift and no orbital term. It has no vibrations either. Nuclear spins, moments and abundances are from EasySpin's table, after Stone (IAEA INDC(NDS)-0658 and 0650).", "lab_check": "For nuclei other than transition-metal guests' own, the method passed its check against 73 measured couplings of 45 centres: HSE06's median error in a coupling's size was 7%, with 65 within 30%. DD-PBE0's was 7%, r²SCAN's 10% and PBEsol's 19%. HSE06's median error in 16 measured quadrupole couplings' sizes was 8%, and 58 of 71 centres had the point group of their source's model. Signs weren't checked, and many of the measured values were read from abstracts or from others' tables. Another 8 measured centres have no finished calculation.", "known_error": "In tests in HSE06 on a few centres, the largest coupling of the atom with the most spin changed by up to 7% in a cell twice as large (5 centres, in SiC, AlN, Si₃N₄ and HfO₂), by up to 3% with a higher cutoff and finer grids (9 centres), and by under 1% when relaxed further (10). In the first two of those tests, weaker couplings changed by up to 11% and 6%. All of those were at the Γ point. For five more centres in smaller cells of InGaZnO₄, In₂O₃ and ZnO, three of them at a mean-value point, the higher cutoff and finer grids changed none by over 4%. In narrower gaps the spin reaches further, and the errors are larger: for Se⁺ in Si, in PBEsol, 512 sites on a mesh changed the nearest Si's coupling by about 20%, and a weaker one by over a factor of two. Each PAW file was tested on a few small radicals or free ions, against all-electron X2C in PySCF in the same functional, with the coupling's operator by our own code. Each isotope below has VASP's error in a for the worst test with s-like spin, and for the worst with pure p or d spin, whose a comes from polarisation alone, where there was such a test. Those errors are percentages of the all-electron HSE06 value, and a positive one lies on the side away from zero. With p or d spin, much of r²SCAN's and PBEsol's difference from HSE06 in a is this error in the core's treatment, so b and the atoms' spins compare the functionals more fairly. The field gradients weren't tested in that way. Quadrupole couplings of B, Zn, Ga, Ge and In may be somewhat off. Searching 61 defects again, with three times the random moves, found a lower state at 7 of their 183 stable charges (4%).", "definitions": "Couplings are for H = S·A·I, with the state's whole spin S, and include the sign of the isotope's magnetic moment. The isotropic part a is the contact term. The axial part b is half of the dipolar principal value of largest size, so an axial tensor has a + 2b along its axis and a − b across it. At g = 2, 28.0 MHz splits a line by 1 mT. Vzz is the electric field gradient's principal value of largest size, and η is |Vxx − Vyy|/|Vzz|. In the methods other than HSE06, b and Vzz are from the principal values whose axes lie nearest to HSE06's. An atom's spin is the net spin, in electrons, of all the space that is nearer to it than to any other atom, so a vacancy's is shared among its neighbours. The parts by angular momentum are those within its PAW sphere, which misses much of a diffuse orbital and can take in some of a neighbour's. Places are in Å from the defect's middle. They and the axes are in the Cartesian frame of the primitive cell below. A small v is a vacancy.", "notes": ["The search met a lower state, at this charge or another, in which the host had rearranged further or another defect had formed. That state wasn't taken as a start."], "structure_in_HSE06": {"in_words": "One Y lies between the sites, with 7 O at 2.01 to 3.03 Å. One H lies between the sites, with 1 O at 0.99 Å. A 4-fold site of Ge is empty, 1.39 Å from the Y and 2.40 Å from the H. Those two atoms are 2.90 Å apart.", "atoms_as_element_x_y_z_spin": ["Y -0.38 1.12 -0.52 0.00", "H 1.19 -1.21 0.21 0.00", "O 1.31 -0.34 -0.25 0.00", "O 1.04 -2.72 0.88 0.01", "O -0.88 -0.92 1.66 0.96", "O -1.61 -0.39 -1.20 0.02", "O -1.45 1.96 0.96 0.00", "Ge 2.14 -0.62 -1.81 0.00", "O -1.48 2.51 -2.10 0.00"]}, "spin_on_all_atoms_by_element": {"HSE06": {"Ge": -0.01, "H": 0.0, "O": 1.01, "Y": 0.0}, "DD-PBE0": {"Ge": -0.01, "H": 0.0, "O": 1.01, "Y": 0.0}, "r²SCAN": {"Ge": -0.01, "H": 0.0, "O": 1.01, "Y": 0.0}, "PBEsol": {"Ge": -0.01, "H": 0.0, "O": 1.01, "Y": 0.0}}, "isotopes": {"¹H": {"I": "1/2", "γ/2π_MHz/T": 42.577, "natural_abundance_percent": 99.9885, "tests_on_radicals": {"with s-like spin": {"all_electron_a_in_HSE06_MHz": 1440, "VASP's_error_percent": {"HSE06": 0, "r²SCAN": 1, "PBEsol": 0}}}}, "⁸⁹Y": {"I": "1/2", "γ/2π_MHz/T": -2.095, "natural_abundance_percent": 100.0, "tests_on_radicals": {"with pure d spin": "none", "with s-like spin": {"all_electron_a_in_HSE06_MHz": -782, "VASP's_error_percent": {"HSE06": 3, "r²SCAN": 4, "PBEsol": 3}}, "VASP's_error_in_b_in_HSE06_percent": 8}}, "¹⁷O": {"I": "5/2", "γ/2π_MHz/T": -5.774, "Q_barn": -0.0256, "natural_abundance_percent": 0.038, "tests_on_radicals": {"with s-like spin": {"all_electron_a_in_HSE06_MHz": -275, "VASP's_error_percent": {"HSE06": 3, "r²SCAN": 15, "PBEsol": 6}}, "with pure p spin": {"all_electron_a_in_HSE06_MHz": -58.8, "VASP's_error_percent": {"HSE06": 5, "r²SCAN": 69, "PBEsol": 19}}, "VASP's_error_in_b_in_HSE06_percent": 2}}, "⁷³Ge": {"I": "9/2", "γ/2π_MHz/T": -1.49, "Q_barn": -0.19, "natural_abundance_percent": 7.73, "tests_on_radicals": {"with s-like spin": {"all_electron_a_in_HSE06_MHz": -209, "VASP's_error_percent": {"HSE06": -3, "r²SCAN": -4, "PBEsol": 0}}, "with pure p spin": {"all_electron_a_in_HSE06_MHz": -60.2, "VASP's_error_percent": {"HSE06": -12, "r²SCAN": -18, "PBEsol": 1}}, "VASP's_error_in_b_in_HSE06_percent": -1}}}, "about_the_shells": "No symmetry was imposed on the runs. The approximate point group has those of the crystal's operations that keep the nearby atoms within 0.07 Å (0.2 Å in a flexible network, if its bonds match), and the main spins and their couplings within 15%, in HSE06 or on a mesh if one was run. Spins and tensors are averaged over it, since the supercell and its k-point often have less symmetry than the defect. Where they split like nuclei by more than that, the group found is too low. A shell is the nuclei of one element that lie about as far from the defect's middle and whose principal values match within about 5% of the largest, by symmetry or by chance. Its values are their mean, and its place, neighbours and axis are those of one of them. Only the defect's own atoms, those with the most spin and the most strongly coupled are given, and none that lies nearly as close to the defect's image in the next cell. The values are for one frozen structure, whose spin can be gathered on fewer atoms than ESR finds. A real centre that hops or tunnels between like distortions shows their average, and one on another of the host's sites may differ.", "approximate_point_group": "C1", "shells": [{"nucleus": "¹H", "count": 1, "role": "the defect's own", "place_Å": "1.19 -1.21 0.21", "from_the_nearest_atom_with_the_most_spin_Å": 2.55, "neighbours": "1 O at 0.99 Å", "spin_on_each_atom": {"HSE06": -0.001, "DD-PBE0": -0.001, "r²SCAN": -0.001, "PBEsol": -0.001}, "isotropic_a_MHz": {"HSE06": 0.09, "DD-PBE0": 0.08, "r²SCAN": 0.09, "PBEsol": 0.11}, "axial_b_MHz": {"HSE06": 4.14, "DD-PBE0": 4.21, "r²SCAN": 4.0, "PBEsol": 3.5}, "principal_values_in_HSE06_MHz": [8.38, -4.18, -3.93], "axis_of_b_in_HSE06": "0.84 -0.08 -0.54"}, {"nucleus": "⁸⁹Y", "count": 1, "role": "the defect's own", "place_Å": "-0.38 1.12 -0.52", "from_the_nearest_atom_with_the_most_spin_Å": 3.03, "neighbours": "7 O at 2.01 to 3.03 Å", "spin_on_each_atom": {"HSE06": -0.002, "DD-PBE0": -0.002, "r²SCAN": -0.002, "PBEsol": -0.003}, "spin_in_its_sphere_in_HSE06": {"p": -0.001, "d": -0.002}, "isotropic_a_MHz": {"HSE06": 0.58, "DD-PBE0": 0.5, "r²SCAN": 0.73, "PBEsol": 1.68}, "axial_b_MHz": {"HSE06": -0.07, "DD-PBE0": -0.07, "r²SCAN": -0.04, "PBEsol": -0.04}, "principal_values_in_HSE06_MHz": [0.66, 0.64, 0.44], "axis_of_b_in_HSE06": "0.16 0.76 -0.63"}, {"nucleus": "¹⁷O", "count": 1, "role": "the one with the most spin in HSE06", "place_Å": "-0.88 -0.92 1.66", "neighbours": "1 Ge at 1.79 Å and 1 Y at 3.03 Å", "spin_on_each_atom": {"HSE06": 0.956, "DD-PBE0": 0.969, "r²SCAN": 0.921, "PBEsol": 0.816}, "spin_in_its_sphere_in_HSE06": {"s": 0.012, "p": 0.744}, "isotropic_a_MHz": {"HSE06": -37.7, "DD-PBE0": -44.0, "r²SCAN": -93.7}, "core's_part_of_a_in_HSE06_MHz": 117, "axial_b_MHz": {"HSE06": -138, "DD-PBE0": -139, "r²SCAN": -134, "PBEsol": -117}, "principal_values_in_HSE06_MHz": [-313, 102, 98.2], "axis_of_b_in_HSE06": "0.29 0.52 0.81", "quadrupole_coupling_eQVzz/h_MHz": {"HSE06": -14.5, "DD-PBE0": -14.8, "r²SCAN": -13.9, "PBEsol": -11.5}, "η_in_HSE06": 0.83}, {"nucleus": "⁷³Ge", "count": 1, "place_Å": "0.04 -2.33 2.27", "from_the_nearest_atom_with_the_most_spin_Å": 1.79, "neighbours": "4 O at 1.72 to 1.79 Å", "spin_on_each_atom": {"HSE06": -0.007, "DD-PBE0": -0.007, "r²SCAN": -0.01, "PBEsol": -0.007}, "spin_in_its_sphere_in_HSE06": {"s": -0.008, "p": -0.014, "d": 0.007}, "isotropic_a_MHz": {"HSE06": 24.7, "DD-PBE0": 25.3, "r²SCAN": 24.7, "PBEsol": 24.2}, "axial_b_MHz": {"HSE06": 0.47, "DD-PBE0": 0.55, "r²SCAN": 0.47, "PBEsol": 0.33}, "principal_values_in_HSE06_MHz": [25.6, 24.5, 24.0], "axis_of_b_in_HSE06": "-0.47 0.82 -0.33", "quadrupole_coupling_eQVzz/h_MHz": {"HSE06": 16.9, "DD-PBE0": 17.2, "r²SCAN": 16.4, "PBEsol": 16.6}, "η_in_HSE06": 0.87}, {"nucleus": "¹⁷O", "count": 1, "place_Å": "-1.61 -0.39 -1.20", "from_the_nearest_atom_with_the_most_spin_Å": 3.0, "neighbours": "1 Ge at 1.70 Å and 1 Y at 2.06 Å", "spin_on_each_atom": {"HSE06": 0.017, "DD-PBE0": 0.012, "r²SCAN": 0.036, "PBEsol": 0.094}, "spin_in_its_sphere_in_HSE06": {"s": 0.001, "p": 0.015}, "isotropic_a_MHz": {"HSE06": -4.78, "DD-PBE0": -4.37, "r²SCAN": -8.1, "PBEsol": -6.56}, "core's_part_of_a_in_HSE06_MHz": 2.49, "axial_b_MHz": {"HSE06": -3.24, "DD-PBE0": -2.4, "r²SCAN": -6.25, "PBEsol": -14.3}, "principal_values_in_HSE06_MHz": [-11.3, -1.57, -1.51], "axis_of_b_in_HSE06": "0.05 -0.40 0.92", "quadrupole_coupling_eQVzz/h_MHz": {"HSE06": -5.93, "DD-PBE0": -6.02, "r²SCAN": -5.59, "PBEsol": -5.08}, "η_in_HSE06": 0.19}], "agreement_between_methods": {"about": "Each is against HSE06. The overlap is 1 − Σ|s − s′|/Σ(|s| + |s′|) over all atoms, and is 1 where their spins are the same. The counts and the mean are over the shells above that have a principal value of 5 MHz or more in HSE06, and the mean is of the changes' sizes, in the principal value whose axis lies nearest to that of HSE06's largest.", "DD-PBE0": {"overlap_of_the_atoms'_spins": 0.99, "shells_with_the_same_sign_of_a": "4 of 4", "same_strongest_shell": true, "mean_change_in_the_largest_principal_value_percent": 6}, "r²SCAN": {"overlap_of_the_atoms'_spins": 0.96, "shells_with_the_same_sign_of_a": "4 of 4", "same_strongest_shell": true, "mean_change_in_the_largest_principal_value_percent": 26}, "PBEsol": {"overlap_of_the_atoms'_spins": 0.86, "shells_with_the_same_sign_of_a": "4 of 4", "same_strongest_shell": true, "mean_change_in_the_largest_principal_value_percent": 62}}, "host_crystal": {"space_group": "P3_121", "primitive_cell_Å": ["4.9873 0.0000 0.0000", "-2.4936 4.3191 0.0000", "0.0000 0.0000 5.6746"], "supercell_matrix": [[0, 1, -2], [2, -1, 0], [-3, -2, 0]], "nearest_image_Å": 12.4}, "run_times": ["a rough start in PBEsol or PBEsol+U, an HSE06 relaxation, and the couplings in HSE06 and then in the three other methods, in VASP (127 atoms): 6,911 s on 16 vCPUs (AMD EPYC)."]}